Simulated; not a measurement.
{"formula": "CdCON2H4Cl2", "space_group": "P-1", "property": "point defect", "of": {"defect": "O vacancy"}, "method": {"name": "HSE06 supercell at one k-point, with the atoms held where r²SCAN+rVV10 left them after a search in PBEsol, and corrected for its size", "program": "VASP 6.6.1, with our DFT code for the band gap and the permittivities, and pydefect 0.10.1 for the correction", "known_error": "Seven anion vacancies' levels were 0.5 eV from measured ones on average."}, "notes": ["Charges from +2 to 0 were calculated, in a supercell of 88 atoms whose images lie 10.4 Å apart. There, at one mean-value k-point, away from Γ, VASP relaxed six defect structures with PBEsol, and then, with r²SCAN+rVV10, the best at each charge that the defect held. A relaxation stops, often at its first step in the second functional, once it is predicted to gain under 4 meV more in the first or 8 meV in the second, and that gain is counted. One that runs out of steps may have up to 50 meV left. The size correction (after Kumagai and Oba) uses a static permittivity of 4.6 to 6.9 by axis.", "Only the nearest neighbours are listed, so longer bonds may be left out.", "The remaining notes are on the crystal's structure and ground state.", "The gap in r²SCAN+rVV10 is typically 20 to 30% too narrow, by our tests."], "caution": "Some of these results are doubtful; see the notes after them.", "structure": {"cell": {"a": 3.739, "b": 8.072, "c": 9.648, "alpha": 76.63, "beta": 85.81, "gamma": 83.45}, "sites": [["Cd", "2i", 0.2633, 0.3823, 0.1828], ["C", "2i", 0.3221, 0.9713, 0.3135], ["O", "2i", 0.2145, 0.1228, 0.3245], ["N", "2i", 0.2288, 0.8386, 0.4151], ["N", "2i", 0.4802, 0.0613, 0.8011], ["H", "2i", 0.0828, 0.8579, 0.5041], ["H", "2i", 0.3343, 0.7182, 0.4134], ["H", "2i", 0.3727, 0.182, 0.801], ["H", "2i", 0.3698, 0.964, 0.8697], ["Cl", "2i", 0.19, 0.695, 0.9894], ["Cl", "2i", 0.2933, 0.5015, 0.6816]], "relaxed_in": "r²SCAN+rVV10", "starting_structure": "a measured one from the Crystallography Open Database"}, "values": {"host_band_gap_eV": 5.25, "stable_charges": [2, 0], "further_charges_may_be_stable": true, "transition_levels": [{"charges": "+2/0", "above_valence_band_eV": 1.47, "below_conduction_band_eV": 3.78}]}, "ground_state": {"method": "r²SCAN+rVV10", "program": "our DFT code", "energy_above_hull_meV_per_atom": 11, "magnetic_order": "none"}, "notes_on_the_results": {"notes": ["VASP then ran HSE06 on three of the defect's structures and on the perfect cell, with the atoms held. Those are the states that were stable in r²SCAN or might become so, and the hybrid hasn't tested any other charge. The valence-band top is the perfect cell's highest level, moved by r²SCAN's step from its k-point to the true top, and the gap of 5.3 eV is HSE06's by our DFT code.", "As the Fermi level rises through the gap, the defect's charge goes from +2 to 0. (+2/0) lies 1.47 eV above the valence-band top and 3.78 eV below the conduction-band bottom. It takes more than one electron at once (negative U), and there the charge +1 lies 1.10 eV higher. No negative state was found to be stable in the gap.", "Counting from the valence-band top, the study from r²SCAN+rVV10's energies, in the same gap, has (+2/0) at 1.43 eV.", "At a charge of +2, one H atom nearby moves 2.0 Å, and then has 1 O at 1.07 Å, while one other H atom moves 1.8 Å. At a charge of 0, one H atom nearby moves 1.2 Å away from the site, and then has 1 N at 1.02 Å, while 2 other H atoms move 0.7 to 0.9 Å towards the site.", "No run was made at a negative charge, since the search stops where PBEsol shows no level of the defect's own for more electrons, so such a state isn't ruled out.", "HSE06 often makes so wide a gap too narrow, by a few tenths of an eV or, in the widest, by over 2 eV, so levels may lie further from one edge or both than is given, and one just inside the true gap may be missed."]}, "run_times": {"this_property": ["Our DFT code, r²SCAN single point (22 atoms, 36 k-points): 17 s on 4 vCPUs (AMD EPYC).", "Our DFT code, r²SCAN single point (22 atoms, 144 k-points): 12 s on 16 vCPUs (AMD EPYC).", "Our DFT code, r²SCAN single point with band energies, 2 runs (22 atoms, 36 k-points): 7 s (bands at 29 k-points) and 14 s (bands at 131 k-points) on 16 vCPUs (AMD EPYC).", "Our DFT code, HSE06 single point with band energies (22 atoms, 20 k-points, bands at 2 k-points): 46 s on 16 vCPUs (AMD EPYC).", "Our DFT code, r²SCAN single point with band energies (22 atoms, 96 k-points, bands at 4 k-points): 9 s on 16 vCPUs (AMD EPYC).", "Our DFT code, r²SCAN DFPT Γ-point phonons, permittivity and Born charges with their ground state (22 atoms, 36 k-points, further k-points of its own for the field's response): 41 s on 16 vCPUs (AMD EPYC).", "pydefect, finite-size charge corrections, 12 runs: 2 to 3 s each on 4 vCPUs, summing to 28 s.", "Its runs, timed or not, include those on the perfect crystal, and the semilocal search for the defect's structures."]}}